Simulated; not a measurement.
{"formula": "Ca2Ir3O8", "space_group": "C2/m", "property": "altermagnetism and spin splitting", "method": {"name": "r²SCAN", "program": "dft", "known_error": "Its classing of a given order agreed with a second analysis for all 137 antiferromagnets in our tests, so it is as sure as the calculated order and structure."}, "notes": ["These values belong to the calculated collinear order, which may well not be the real one, and another order would have others.", "The values leave out spin–orbit coupling.", "The remaining notes are on the crystal's structure and ground state.", "The ground state's two gaps alone don't show whether spin–orbit coupling has inverted the bands.", "The magnetic orders were compared without spin–orbit coupling, which is strong on Ir, and can change which is lowest.", "r²SCAN can choose the wrong magnetic order, or give one to a crystal that really has none."], "caution": "The crystal's structure or ground state is in some doubt; see the notes after the results.", "structure": {"cell": {"a": 10.878, "b": 6.293, "c": 5.288, "beta": 111.01}, "sites": [["Ca", "4i", 0.2787, 0, 0.8392], ["Ir", "2a", 0, 0, 0], ["Ir", "4h", 0, 0.2556, 0.5], ["O", "4i", 0.0979, 0, 0.4154], ["O", "4i", 0.4003, 0, 0.5577], ["O", "8j", 0.1051, 0.2216, 0.8951]], "relaxed_in": "r²SCAN", "starting_structure": "a calculated one from the Alexandria database"}, "values": {"is_altermagnet": false, "largest_spin_moment_within_a_sphere_μB": 0.41}, "ground_state": {"method": "r²SCAN", "program": "dft", "energy_above_hull_meV_per_atom": 55, "magnetic_order": "antiferromagnetic"}, "notes_on_the_results": {"notes": ["In the calculated order, spins are parallel out to 3.08 Å, and opposed in half of the Ir1–Ir2 pairs at 3.09 Å and in all of the Ir2–Ir2 pairs at 3.22 Å. An element's sites are numbered as they come in the structure. The real crystal's pattern can be another.", "It isn't an altermagnet, since a translation takes one spin's atoms to the other's, which makes the two spins' bands the same at every k-point. None of the orders that were searched is one.", "The remaining notes are on the crystal's structure and ground state.", "In its magnetic order, a distortion strains the crystal by up to 0.6% and shifts atoms by up to 0.02 Å, which is averaged out in the structure that is given.", "Without a U, the gap in r²SCAN of a compound with moments on an open d shell can be several times too narrow."]}}